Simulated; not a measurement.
{"formula": "C4H22Cl3NdO10", "space_group": "P-1", "property": "band gap under pressure", "method": {"name": "r²SCAN+rVV10, from cells of slightly less and more volume with the shape and atoms relaxed, at 0 K", "program": "our DFT code", "known_error": "In our tests of r²SCAN on nine mostly stiff crystals without moments, the gap's dE/d ln V was on average 1.0 eV from the measured one and its dE/dP 7 meV per GPa, though a soft crystal's error per GPa can be many times that; none of those tests used our PAW files with 4f in the core."}, "notes": ["Its molecules, chains or layers are only weakly bound to one another, so the modulus, and any slope per GPa, is rough.", "With 4f held in the core, the band edges are those of the other electrons, and the real crystal may have a 4f level between them.", "The remaining notes are on the crystal's structure and ground state.", "Nd is calculated as trivalent, with its 4f electrons held in the core, so their moment and levels are left out. Its PAW file is pslibrary's, regenerated with an added f projector that was set by agreement with VASP.", "The gap in r²SCAN+rVV10 is usually too narrow, but the 4f levels that are left out, above all Pr's and Tb's, can really lie inside a wide gap, and make the real one narrower still."], "values": {"gap_slope_with_pressure_meV_per_GPa": 83.1, "gap_slope_with_log_volume_eV": -2.24, "least_direct_gap_slope_with_log_volume_eV": -2.54, "hydrostatic_bulk_modulus_GPa": 27.0}, "structure": {"cell": {"a": 7.385, "b": 10.056, "c": 10.212, "alpha": 85.46, "beta": 85.24, "gamma": 79.17}, "sites": [["Nd", "2i", 0.2351, 0.2423, 0.2548], ["H", "2i", 0.0229, 0.2578, 0.5333], ["H", "2i", 0.0699, 0.4297, 0.6291], ["H", "2i", 0.0874, 0.5368, 0.8483], ["H", "2i", 0.0762, 0.7997, 0.2547], ["H", "2i", 0.1313, 0.7783, 0.8607], ["H", "2i", 0.095, 0.5189, 0.119], ["H", "2i", 0.1186, 0.1404, 0.6834], ["H", "2i", 0.1049, 0.9787, 0.3781], ["H", "2i", 0.0959, 0.2318, 0.9816], ["H", "2i", 0.1287, -0.0001, 0.069], ["H", "2i", 0.1848, 0.8125, 0.7123], ["H", "2i", 0.2178, 0.0234, 0.9034], ["H", "2i", 0.274, 0.5828, 0.4964], ["H", "2i", 0.263, 0.995, 0.4632], ["H", "2i", 0.3756, 0.4094, 0.5264], ["H", "2i", 0.3951, 0.5028, 0.2982], ["H", "2i", 0.3577, 0.2466, 0.7301], ["H", "2i", 0.4148, 0.1663, 0.6036], ["H", "2i", 0.4347, 0.8707, 0.0589], ["H", "2i", 0.4864, 1.0348, 0.7719], ["H", "2i", 0.4337, 0.3531, 0.0078], ["H", "2i", 0.4709, 0.5941, 0.881], ["C", "2i", 0.0802, 0.4449, 0.5216], ["C", "2i", 0.2327, 0.043, 0.0054], ["C", "2i", 0.2673, 0.4788, 0.4759], ["C", "2i", 0.4224, 0.981, 0.048], ["O", "2i", 0.0131, 0.844, 0.333], ["O", "2i", 0.0466, 0.4347, 0.1409], ["O", "2i", 0.0677, 0.3214, 0.4642], ["O", "2i", 0.0794, 0.8099, 0.7762], ["O", "2i", 0.1701, 0.0468, 0.4077], ["O", "2i", 0.2114, 0.1857, 0.0206], ["O", "2i", 0.2913, 0.4616, 0.3374], ["O", "2i", 0.3536, 0.1602, 0.6924], ["O", "2i", 0.4338, 0.0336, 0.1727], ["O", "2i", 0.4515, 0.3414, 0.102], ["Cl", "2i", 0.1637, 0.7116, 0.0767], ["Cl", "2i", 0.3664, 0.4345, 0.8038], ["Cl", "2i", 0.4413, 0.8304, 0.5879]], "relaxed_in": "r²SCAN+rVV10", "starting_structure": "a measured one from the Crystallography Open Database"}, "ground_state": {"method": "r²SCAN+rVV10", "program": "our DFT code", "energy_above_hull_meV_per_atom": 67, "band_gap_eV": 5.61, "magnetic_order_without_4f_moments": "none"}, "notes_on_the_results": {"notes": ["With 2% less and more volume (steps of 0.02 in ln V), and the shape and atoms relaxed, the pressure changes by +0.57 and −0.51 GPa, which is a bulk modulus of 27.0 GPa. Each 1% of volume changes a by 0.41%, b by 0.27% and c by 0.40%, and the angles too.", "The r²SCAN+rVV10 gap changes by +45 meV when squeezed and by −44 meV when stretched, so dE/d ln V is −2.24 eV and dE/dP is 83.1 meV per GPa.", "The least direct gap changes by +51 meV when squeezed and by −51 meV when stretched, so its dE/d ln V is −2.54 eV and its dE/dP is 94.3 meV per GPa."]}, "run_times": {"this_property": ["Our DFT code, r²SCAN+rVV10 relaxation in a fixed cell, 9 runs (80 atoms, 60 k-points): from 39 s (1 step) to 2.8 min (7 steps) on 16 vCPUs, summing to 14 min.", "Our DFT code, r²SCAN+rVV10 single point with band energies, 3 runs (80 atoms, bands at 65 k-points): from 20 s (12 k-points) to 27 s (18 k-points) on 16 vCPUs (AMD EPYC), summing to 67 s.", "Together these used 4.1 vCPU-hours."]}}